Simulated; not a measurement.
{"formula": "YWB3", "space_group": "P2_1/m", "property": "plasma frequency and Fermi velocity", "method": {"name": "r²SCAN", "program": "The DFT code and BoltzTraP2 26.3.1", "known_error": "In our tests on 28 metals, its plasma frequencies missed the measured ones by 13% in the median and were mostly too high, most of all in the magnets Fe and FeSn, at 1.7 and 2.6 times the measured."}, "notes": ["BoltzTraP2 interpolated the bands from 1260 irreducible k-points. The sums over the Fermi surface are at 300 K, without spin–orbit coupling. The plasma frequency is Drude's, unscreened. All electrons are taken to have one mean free path λ, which isn't calculated. Correlations that make electrons heavier are left out."], "values": {"plasma_frequency_eV": 3.67, "rms_fermi_velocity_1e5_m_per_s": 5.27, "resistivity_times_mean_free_path_1e-16_ohm_m2": 20.6, "lowest_plasma_frequency_eV": 3.42, "highest_plasma_frequency_eV": 4.04, "resistivity_times_mean_free_path_along_best_axis_1e-16_ohm_m2": 17.7, "resistivity_times_mean_free_path_along_worst_axis_1e-16_ohm_m2": 22.9}, "structure": {"cell": {"a": 5.438, "b": 3.159, "c": 6.831, "beta": 102.42}, "sites": [["Y", "2e", 0.1729, 0.25, 0.2078], ["W", "2e", 0.313, 0.25, 0.7195], ["B", "2e", 0.5847, 0.25, 0.0255], ["B", "2e", 0.5877, 0.25, 0.5052], ["B", "2e", 0.9166, 0.25, 0.5072]], "relaxed_in": "r²SCAN", "starting_structure": "a calculated one, made by putting other elements into a structure from the Materials Project or the Crystallography Open Database and relaxing it with the learned potential PET-OMat"}, "ground_state": {"method": "r²SCAN", "program": "dft", "energy_above_hull_meV_per_atom": 0, "magnetic_order": "none"}, "notes_on_the_results": {"notes": ["The plasma frequency is 4.04 eV at 15° from the normal to the ab plane, 3.50 at 15° from a and 3.42 along b, with a root mean square of 3.67. On their own k-mesh, these sums have 0.21 states per eV and atom at the Fermi level.", "The resistivity times λ is 17.7 × 10⁻¹⁶ Ω m² at 15° from the normal to the ab plane, 22.2 along b and 22.9 at 15° from a, with a harmonic mean of 20.6."]}, "run_times": {"this_property": ["r²SCAN single point with band energies, 5 runs (10 atoms, 378 k-points): from 10 s (bands at 171 k-points) to 19 s (bands at 1,260 k-points) on 16 vCPUs (AMD EPYC), summing to 66 s.", "BoltzTraP2, band interpolation and Boltzmann transport, 3 runs (10 atoms, 4 bands): from 5 s (171 irreducible k-points) to 8 s (1,260 irreducible k-points) on 4 vCPUs (Intel Xeon), summing to 18 s.", "Together these used 19 vCPU-minutes."]}}